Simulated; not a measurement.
{"formula": "Fe2VO4", "space_group": "C2/m", "property": "band gap", "method": {"name": "HSE06, without phonons or spin–orbit coupling", "program": "dft", "known_error": "In our tests on 44 magnetic insulators of 3d metals, HSE06 missed the measured gap, mostly an edge of absorption, by 0.7 eV on average, and was usually too wide."}, "notes": ["The least direct gap is taken within one spin.", "HSE06's band edges were sought on its k-mesh, at points where the ground state's bands lie at or near their edges, and where its own levels pointed to a narrower gap. So a place that symmetry doesn't fix is usually taken from those bands, and is only rough.", "HSE06 can hold up moments and open a false gap in a compound that is really a metal, as many with one d electron or a mixed valence are.", "Coordinates of k are in the reciprocal axes of the conventional cell.", "The remaining notes are on the crystal's structure and ground state.", "r²SCAN+U can choose the wrong magnetic order, or give one to a crystal that really has none.", "With a U, an order of the d orbitals can distort a crystal far more than it really does."], "structure": {"cell": {"a": 10.374, "b": 5.963, "c": 5.896, "beta": 124.36}, "sites": [["Fe", "2a", 0, 0, 0], ["Fe", "2c", 0, 0, 0.5], ["Fe", "4i", 0.3829, 0, 0.6314], ["V", "4e", 0.25, 0.25, 0], ["O", "4i", 0.2514, 0, 0.2387], ["O", "4i", 0.252, 0, 0.7732], ["O", "8j", 0.0146, 0.246, 0.7644]], "relaxed_in": "r²SCAN+U (U = 2.5 eV on Fe and 1 eV on V)", "starting_structure": "a calculated one from the Materials Project"}, "values": {"band_gap_eV": 1.46, "gap_type": "between opposite spins", "valence_top_at": "zone-boundary point k = (1, 0, 0)", "conduction_bottom_at": "near k = (0.23, 0, 0.37)", "least_direct_gap_eV": 2.31, "least_direct_gap_at": "zone-boundary point k = (0, 0, 0.5)", "sizes_of_the_largest_moments_within_atomic_spheres_μB": {"Fe": 3.78, "V": 1.49}}, "ground_state": {"method": "r²SCAN+U", "program": "dft", "energy_above_hull_meV_per_atom": 7, "band_gap_eV": 0.76, "magnetic_order": "ferrimagnetic"}, "notes_on_the_results": {"notes": ["The valence top is in the minority spin, and the conduction bottom in the other.", "The remaining notes are on the crystal's structure and ground state.", "The crystal's structure is within 0.1 Å of space group Imma.", "The crystal's relaxation began in space group Imma with 14 atoms in the primitive cell, and didn't keep that symmetry."]}, "run_times": {"this_property": ["HSE06 single point with band energies (14 atoms, 48 k-points, bands at 5 k-points, spin-polarised): 58 s on 16 vCPUs (AMD EPYC)."]}}